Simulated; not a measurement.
{"formula": "LaPd6In6", "space_group": "Immm", "property": "electric field gradients and quadrupole couplings", "method": {"name": "r²SCAN", "program": "our DFT code", "known_error": "In our tests on 74 crystals, 83 quadrupole couplings of various elements lay typically 10% from the measured ones, and within 25% four times in five, though small ones can be far off."}, "notes": ["The gradients are for atoms at rest. Vzz is the tensor's principal value of largest size. A coupling is the size of eQVzz/h, for the isotope's tabulated quadrupole moment Q (Stone, IAEA, INDC(NDS)-0833, 2021). A site's number counts its element's sites in the structure's order.", "Spin–orbit coupling is left out, which can move the gradients at and beside In. In our tests it moved some heavy elements' by next to nothing, and Bi's in Bi₂Se₃ by over half."], "caution": "Some of these results are doubtful; see the notes after them.", "values": {"sites": {"La": {"Vzz_1e21_V_per_m2": -7.18, "asymmetry": 0.29, "isotope": "139La", "quadrupole_coupling_size_MHz": 35.8, "highest_NQR_line_MHz": 7.6}, "Pd1": {"Vzz_1e21_V_per_m2": -6.07, "asymmetry": 0.63, "isotope": "105Pd", "quadrupole_coupling_size_MHz": 96.9, "highest_NQR_line_MHz": 27.3}, "Pd2": {"Vzz_1e21_V_per_m2": 5.27, "asymmetry": 0.92, "isotope": "105Pd", "quadrupole_coupling_size_MHz": 84.2, "highest_NQR_line_MHz": 22.5}, "In1": {"Vzz_1e21_V_per_m2": -7.97, "asymmetry": 0.34, "Vzz_axis": "along b (along its bonds to In and La)", "isotope": "115In", "quadrupole_coupling_size_MHz": 149, "highest_NQR_line_MHz": 24.6}, "In2": {"Vzz_1e21_V_per_m2": -12.7, "asymmetry": 0.93, "Vzz_axis": "along b", "isotope": "115In", "quadrupole_coupling_size_MHz": 237, "highest_NQR_line_MHz": 36.6}, "In3": {"Vzz_1e21_V_per_m2": -15.5, "asymmetry": 0.61, "Vzz_axis": "along b", "isotope": "115In", "quadrupole_coupling_size_MHz": 289, "highest_NQR_line_MHz": 46.7}}}, "structure": {"cell": {"a": 5.614, "b": 9.189, "c": 9.773}, "sites": [["La", "2a", 0, 0, 0], ["Pd", "4h", 0, 0.2627, 0.5], ["Pd", "8k", 0.25, 0.25, 0.25], ["In", "4g", 0, 0.3411, 0], ["In", "4i", 0, 0, 0.344], ["In", "4j", 0.5, 0, 0.1832]], "relaxed_in": "r²SCAN", "starting_structure": "a calculated one from the Alexandria database"}, "ground_state": {"method": "r²SCAN", "program": "our DFT code", "energy_above_hull_meV_per_atom": 54, "magnetic_order": "none"}, "notes_on_the_results": {"notes": ["By Löwdin's projections, In1's p orbital along the axis of Vzz holds 0.74 electrons, and the two across it 0.64 each on average; In2's p orbital along the axis of Vzz holds 0.80 electrons, and the two across it 0.62 each on average; In3's p orbital along the axis of Vzz holds 0.84 electrons, and the two across it 0.64 each on average. These counts move charge from anions to cations, so they compare only between sites with like neighbours, and to about 0.03 electron. In our tests such counts followed large changes of a gradient, but not always those of about 10%.", "The gradient at Pd1 and Pd2 is what is left of large parts that cancel. In our repeats of gradients over 0.3 × 10²¹ V/m² that passed our other checks, our DFT code's and VASP's sizes differed by over a quarter at 3 of 36 sites of Pd and 12 of 55 of Pt.", "At La, Pd1 and Pd2, a coarser mesh of k-points may change the gradient by up to a quarter, or by 0.04 × 10²¹ V/m² where it is small.", "Where the asymmetry is near 1, Vzz's sign and axis say little."]}, "run_times": {"this_property": ["Our DFT code, r²SCAN single point with electric field gradients, 2 runs (13 atoms): 15 s (360 k-points) and 21 s (768 k-points) on 16 vCPUs.", "Our DFT code, r²SCAN single point (13 atoms, 360 k-points): 20 s on 16 vCPUs (AMD EPYC).", "Together these used 15 vCPU-minutes."]}}